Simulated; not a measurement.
{"film": "amorphous InGaZnO₄ (cooled at 270 K/ps)", "defect": "an oxygen vacancy", "series": "Oxygen vacancies in amorphous InGaZnO₄ (cooled at 270 K/ps), from site to site", "method": "Plane-wave PAW DFT in our DFT code, at the one k-point (¼, ¼, ¼) and at the film's own fixed lattice. r²SCAN found the structures, with the middle of a smooth cutoff at 330 eV in the searches and then at 540 eV. HSE06, DD-PBE0 and HISS are single points at those structures, at 510 eV. DD-PBE0 has 1/ε∞ = 0.279 of exact exchange, by the film's calculated ε∞, and HISS is a double range-separated hybrid. An even number of electrons was relaxed without spin, and then tested for a lower magnetic state in r²SCAN, but in the hybrids only at saddles with a narrow gap. \"HSE06, relaxed\" is no single point, but has each structure converged again in HSE06. At each charge DFT relaxed starting structures about the site, and for a full shell that stayed there a learned potential proposed more. The lowest form at the site was taken, which needn't be the lowest in the cell. Where hops were searched, it then settled, step by step, into any lower minimum that it reaches with its electrons kept, either over less than 0.2 eV or, if that minimum is no hop away, by a way no higher than its lowest hop. Values are for the settled form unless they say otherwise. A vacancy lies at that O site of the perfect film which is left over when all O are matched to those by the least movement, so it can move while trapped electrons stay on some of the same metals. An ionised one often settles at another site, and its main level then includes that move. Annealing, which wasn't done, would let an ionised one find lower sites and the glass close up further about it, and so raise its levels. A formation energy has the Fermi level at the conduction edge, counts O from ½O₂ and H from ½H₂ at rest, and has Kumagai and Oba's correction for a charge's images. A level (q/q′) is the Fermi level at which those charges tie. Levels are counted from the same method's conduction edge in the perfect cell, with its atoms at rest, so a negative one is in the gap and a positive one in the band. That edge is at Γ, from a 2×2×2 mesh. Electrons that spread over more than a quarter of the atoms are the band's, and give no value. Atoms' shares and charges, lengths and harmonic wavenumbers are r²SCAN's. A free energy adds the ideal gas and three modes for each atom that comes or goes, and no other change in the film's vibrations or edges. To see whether the glass itself had relaxed, each full shell's form was undone, with any missing O put back in the best of up to 25 holes. A form one hop away wasn't, and may include such a gain. It's the end of one of the lowest few hops, and others may end lower. In, Ga and Zn count as bonded to O within 2.65, 2.35 and 2.5 Å, and to H within 2.45, 2.2 and 2.25. A bond to O is broken or made if it passes that by 0.15 Å on both sides. Coordinates are in Å from the O, the vacant site, the H or the middle of two H.", "film's_making": "The film is modelled by 8 cubic, periodic and stoichiometric cells of 168 atoms, with no surface and no hydrogen of their own. A learned potential cooled each from a melt, at 270 K/ps from 1,900 to 700 K, at no pressure. r²SCAN relaxed the cells to zero pressure, though a cube keeps a shear stress of about 1 GPa, and aged them: it put a vacancy (neutral, and +2) or a proton at each O, or a hydride beside each metal atom, relaxed, undid that and relaxed again, and kept any form that was over 0.04 eV lower with no O–O or metal–metal bond. A wider search can still find lower ones. A sputtered or ALD film isn't made so, and its structure may differ.", "known_errors": "At 34 sites r²SCAN's search was repeated with twice the effort and another seed. Of their 60 forms, 49 kept their energy within 0.05 eV. Seven came out lower, by up to 0.4 eV (about 30% of r²SCAN's gap), and four higher, by up to 0.75. Forms in five compositions were relaxed again in cells eight times as large, in r²SCAN at the lower cutoff and with no new search. Some bare vacancies then gave their electrons to the band, and fell by 0.4 to 1.5 eV (30% of r²SCAN's gap or more), so the small cell can hold forms that a film wouldn't. They were all three neutral ones whose filled level lay within 0.3 eV of the conduction edge, three of 13 from there to 0.7, and seven of nine at +1 within 0.6, but none of 13 deeper forms. With electrons kept at the defect, 39 levels moved by 0.05 eV (root mean square; 4% of that gap), and 81 formation energies by 0.06, but 20 others, in which more than five atoms move over 0.5 Å, by 0.18 (15%). At the same structures, 16 r²SCAN levels differed in VASP by 0.04 eV, and 40 formation energies by 0.07 (root mean squares; 3 and 5% of the gap). From each method's conduction edge, 29 levels lay on average 0.57 eV higher in r²SCAN than in the RPA with G₀W₀'s edge, and 0.40 higher in HSE06 (19 and 14% of G₀W₀'s gap). DD-PBE0's and HISS's differed from the RPA's by 2 and 5% of it (root mean squares), though their gaps are 17% wider. Where the ionised vacancy barely stays at its site, how far it settles depends on the search. ", "lab_check": "We found no measured thermodynamic level or formation energy of this defect in an amorphous film, so those and their trends with composition are unchecked. In crystalline ZnO, each method makes the vacancy deep, with no stable +1 charge, as is observed. Its filled level's depth there was 32% (1.0 eV) less than its absorption peak's energy in HSE06, which misses our bar of 0.8 eV, and 9 to 11% less in DD-PBE0 and HISS. With no bar set, 53 neutral vacancies' filled levels in amorphous InGaZnO₄ were compared with the mean optical depths of states in two sorts of transistor, which were put down to vacancies only by comparison with DFT. On average HSE06's were 17 and 31% too shallow, DD-PBE0's 36 and 13% too deep, and HISS's within 15%. HSE06's gap of amorphous InGaZnO₄ is 21% under measured ones, and DD-PBE0's and HISS's are 8 to 9% over.", "cell": {"atoms": "In24 Ga24 Zn24 O96", "side_Å": 12.96, "film's_density_g/cm³": 5.75}, "site": "cell 8, site 125 (InZn3), an O that was chosen at random, apart from its cell's others", "that_O_in_the_perfect_film": {"its_metals_(and_how_many_O_each_has)": "Zn at 1.89 Å (4 O), Zn at 1.95 Å (4 O), Zn at 2.10 Å (5 O), In at 2.17 Å (6 O)", "Bader_charge_e": -1.29, "electron's_potential_energy_over_the_mean_at_O_eV": -0.12, "atoms_within_3.5_Å_xyz": "O 0.00 0.00 0.00; Zn -0.04 1.39 1.28; Zn -1.80 -0.64 -0.38; Zn 1.46 0.96 -1.17; In 0.92 -1.91 -0.44; O 2.55 -0.70 -0.81; O -1.10 -2.40 -1.03; O -0.29 2.24 -1.80; O -1.41 0.66 2.70; O 1.72 2.74 -0.37; O -2.97 0.69 -1.33; O 1.56 -2.58 1.40; O -3.07 -1.34 0.88; O -0.50 3.24 1.15"}, "cell's_gap_eV": {"r²SCAN": 1.33, "HSE06": 2.42, "DD-PBE0": 3.39, "HISS": 3.34, "HSE06, relaxed": 2.45}, "calculated_static_permittivity_in_the_correction": 12.3, "charges": [{"charge": "+2", "starting_structures": "27, of which 7 went to another place or bonding", "has_settled_at_another_O_site": {"its_metals_(and_how_many_O_each_has)": "Ga at 1.83 Å (4 O), Zn at 1.89 Å (4 O), Ga at 1.92 Å (5 O)", "Bader_charge_e": -1.3, "electron's_potential_energy_over_the_mean_at_O_eV": 0.51}, "from_the_chosen_site_Å": 5.02, "film's_change": {"furthest_move": "O by 2.74 Å", "move_over_0.5_Å": "5 O, 1 Ga and 4 Zn", "bonds_broken": "1 In–O, 3 Ga–O and 4 Zn–O", "bonds_made": "1 In–O, 2 Ga–O and 7 Zn–O"}, "atoms_within_3.5_Å_xyz": "Ga 1.77 -0.95 0.49; O 0.98 -2.00 -0.80; O 2.25 0.75 -0.03; Ga 1.34 2.14 -0.85; Zn -2.47 -0.39 -1.02; O 1.06 -1.30 2.15; O -1.58 0.78 -2.23; O -0.22 3.05 -0.66; Ga -0.40 -2.90 -1.65; O 1.02 1.94 -2.66; O -1.91 -1.93 -2.15", "formation_energy_eV": {"r²SCAN": 2.89, "HSE06": 3.18, "DD-PBE0": 4.05, "HISS": 4.25, "HSE06, relaxed": 3.24}, "of_which_the_images'_correction_in_r²SCAN_eV": 0.45, "a_lower_form_one_hop_away": {"hop": "the vacancy moves", "barrier_in_r²SCAN_eV": 0.74, "formation_energy_eV": {"r²SCAN": 2.71, "HSE06": 2.91, "DD-PBE0": 3.79, "HISS": 3.9, "HSE06, relaxed": 2.98}}, "formation_energy_at_the_chosen_site,_before_it_settles_eV": {"r²SCAN": 3.71, "HSE06": 3.86, "DD-PBE0": 4.68, "HISS": 4.68, "HSE06, relaxed": 3.95}}, {"charge": "+1", "starting_structures": "5, of which 1 gave electrons to the conduction band and 1 trapped their charge elsewhere in the film", "trapped_electrons": {"of_the_highest_filled_level": "In with 4 O has 26% (and gains 0.46 e), Zn with 4 O has 7% (and gains 0.07 e), Zn with 4 O has 5% (and gains 0.07 e)", "closest_of_those_metals": "In–Zn at 2.91 Å, against 3.00 in the perfect film"}, "film's_change": {"furthest_move": "Zn by 1.42 Å", "move_over_0.5_Å": "3 Zn, 7 O, 1 Ga and 1 In", "bonds_broken": "4 In–O, 2 Ga–O and 3 Zn–O", "bonds_made": "5 Zn–O"}, "trapped_electrons'_Kohn–Sham_level_eV": {"r²SCAN": -0.37, "HSE06": -0.87, "DD-PBE0": -1.72, "HISS": -1.34, "HSE06, relaxed": -0.97}, "formation_energy_eV": {"r²SCAN": 4.59, "HSE06": 4.43, "DD-PBE0": 4.86, "HISS": 4.93, "HSE06, relaxed": 4.46}, "of_which_the_images'_correction_in_r²SCAN_eV": 0.08}, {"charge": "0", "starting_structures": "32, of which 6 gave electrons to the conduction band", "trapped_electrons": {"in_a_bond_whose_level_is_mixed_with_r²SCAN's_highest_valence_state,_or_lies_under_it": "In with 3 O (and gains 0.73 e), Zn with 3 O (and gains 0.42 e)", "closest_of_those_metals": "In–Zn at 2.68 Å, against 3.84 in the perfect film"}, "film's_change": {"furthest_move": "In by 1.05 Å", "move_over_0.5_Å": "1 In and 1 O", "bonds_broken": "2 In–O"}, "atoms_within_3.5_Å_xyz": "In 0.71 -1.19 0.33; Zn -0.07 1.20 1.24; Zn -1.96 -0.74 -0.44; Zn 1.64 1.07 -1.30; O -0.83 -2.16 -1.06; O 2.30 -0.73 -0.95; O -0.23 2.05 -1.75; O -1.44 0.65 2.74; O 1.76 2.75 -0.40; O -0.50 3.06 1.12; O -2.98 0.67 -1.32; O 1.70 -2.54 1.47", "trapped_electrons'_Kohn–Sham_level_eV": {"HSE06": -2.33, "DD-PBE0": -3.25, "HISS": -3.0, "HSE06, relaxed": -2.29}, "formation_energy_eV": {"r²SCAN": 3.5, "HSE06": 3.25, "DD-PBE0": 3.3, "HISS": 3.59, "HSE06, relaxed": 3.24}}], "level_(+2/0)_from_the_conduction_edge_eV": {"r²SCAN": 0.3, "HSE06": 0.03, "DD-PBE0": -0.37, "HISS": -0.33, "HSE06, relaxed": 0.0}, "that_level_with_the_lower_forms_one_hop_away_eV": {"r²SCAN": 0.4, "HSE06": 0.17, "DD-PBE0": -0.24, "HISS": -0.15, "HSE06, relaxed": 0.13}, "stable_charge_at_the_conduction_edge,_before_any_hop": {"r²SCAN": "+2", "HSE06": "+2", "DD-PBE0": "0", "HISS": "0", "HSE06, relaxed": "0"}, "those_methods_agree_on_it": false, "levels_with_every_charge_at_the_chosen_site_eV": {"(+2/0)": {"r²SCAN": -0.1, "HSE06": -0.31, "DD-PBE0": -0.69, "HISS": -0.55, "HSE06, relaxed": -0.36}, "(+2/+1)": {"r²SCAN": 0.89, "HSE06": 0.57, "DD-PBE0": 0.17, "HISS": 0.24, "HSE06, relaxed": 0.51}, "(+1/0)": {"r²SCAN": -1.09, "HSE06": -1.18, "DD-PBE0": -1.55, "HISS": -1.33, "HSE06, relaxed": -1.22}}, "correlation_energy_U_there,_the_second_electron's_level_less_the_first's_eV": {"r²SCAN": -1.98, "HSE06": -1.75, "DD-PBE0": -1.73, "HISS": -1.58, "HSE06, relaxed": -1.74}, "notes": ["At charge +1, in r²SCAN, the highest filled level lies over the conduction edge or within 0.6 eV of it, so in a larger cell the band may take its electrons.", "In relaxed HSE06, the other charge is the stable one after that hop."], "note_on_the_runs": "A run of rough relaxations has up to four, with the time of all and the steps of the longest.", "run_times": ["rough r²SCAN relaxations of a search, in our DFT code, 41 runs (167 to 168 atoms): 49 to 742 s each on 8 vCPUs (AMD EPYC, Intel Xeon).", "relaxations with a learned potential, and not DFT, 2 runs (167 atoms): 7 to 8 s each on one shared H100.", "r²SCAN relaxation and single point, in our DFT code, 5 runs (167 to 168 atoms): 232 to 933 s each on 8 vCPUs (AMD EPYC, Intel Xeon).", "single points in HSE06, DD-PBE0, HISS, with the search for lower states, in our DFT code, 4 runs (167 to 168 atoms): 39 to 56 s each on one H200.", "HSE06 relaxation and single point, in our DFT code, 4 runs (167 to 168 atoms): 20 to 27 s each on one H200.", "rough r²SCAN relaxations of a search, in our DFT code, 3 runs (167 atoms): 417 to 707 s each on 4 vCPUs (AMD EPYC, Intel Xeon).", "single points in HSE06, DD-PBE0, HISS, with the search for lower states, in our DFT code (167 atoms): 152 s on one H100.", "HSE06 relaxation and single point, in our DFT code (167 atoms): 65 s on one H100.", "the molecule O₂ in each method, in our DFT code (2 atoms): 69 s on one H200.", "r²SCAN force constants by finite differences, in our DFT code (168 atoms): 282 s on 8 vCPUs (AMD EPYC).", "single points in r²SCAN, HSE06, DD-PBE0, HISS, with the search for lower states, in our DFT code (168 atoms): 117 s on one H200.", "single points in HSE06, with the search for lower states, in our DFT code (168 atoms): 37 s on one H200."]}